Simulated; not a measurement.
{"formula": "Ta4Nb2C5", "space_group": "C2/m", "property": "plasma frequency and Fermi velocity", "method": {"name": "r²SCAN", "program": "The DFT code and BoltzTraP2 26.3.1", "known_error": "In our tests on 28 metals, its plasma frequencies missed the measured ones by 13% in the median and were mostly too high, most of all in the magnets Fe and FeSn, at 1.7 and 2.6 times the measured."}, "notes": ["BoltzTraP2 interpolated the bands from 1241 irreducible k-points. The sums over the Fermi surface are at 300 K, without spin–orbit coupling. The plasma frequency is Drude's, unscreened. All electrons are taken to have one mean free path λ, which isn't calculated. Correlations that make electrons heavier are left out."], "values": {"plasma_frequency_eV": 3.82, "rms_fermi_velocity_1e5_m_per_s": 4.63, "resistivity_times_mean_free_path_1e-16_ohm_m2": 17.1, "lowest_plasma_frequency_eV": 3.31, "highest_plasma_frequency_eV": 4.12, "resistivity_times_mean_free_path_along_best_axis_1e-16_ohm_m2": 14.6, "resistivity_times_mean_free_path_along_worst_axis_1e-16_ohm_m2": 22.8}, "structure": {"cell": {"a": 5.46, "b": 9.441, "c": 5.452, "beta": 109.44}, "sites": [["Ta", "8j", 0.242, 0.1741, 0.247], ["Nb", "4i", 0.239, 0, 0.7603], ["C", "2a", 0, 0, 0], ["C", "4g", 0, 0.3306, 0], ["C", "4h", 0, 0.1668, 0.5]], "relaxed_in": "r²SCAN", "starting_structure": "a calculated one, made by putting other elements into a structure from the Materials Project or the Crystallography Open Database and relaxing it with the learned potential PET-OMat"}, "ground_state": {"method": "r²SCAN", "program": "dft", "energy_above_hull_meV_per_atom": 5, "magnetic_order": "none"}, "notes_on_the_results": {"notes": ["The plasma frequency is 4.12 eV at 8° from a, 3.98 along b and 3.31 at 8° from the normal to the ab plane, with a root mean square of 3.82.", "The resistivity times λ is 14.6 × 10⁻¹⁶ Ω m² at 9° from a, 15.8 along b and 22.8 at 9° from the normal to the ab plane, with a harmonic mean of 17.1."]}, "run_times": {"this_property": ["r²SCAN single point with band energies, 5 runs (11 atoms, 7×7×7 k-mesh): from 9 s (bands at 165 k-points) to 22 s (bands at 1,241 k-points) on 16 vCPUs (AMD EPYC), summing to 69 s.", "BoltzTraP2, band interpolation and Boltzmann transport, 3 runs (11 atoms, 4 bands): from 5 s (165 irreducible k-points) to 9 s (1,241 irreducible k-points) on 4 vCPUs (Intel Xeon), summing to 19 s.", "Together these used 20 vCPU-minutes."]}}